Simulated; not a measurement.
{"formula": "Ba4AsP", "space_group": "P4/mmm", "property": "magnetic ground state among collinear orders", "method": {"name": "r²SCAN+rVV10", "program": "dft", "known_error": "On metals with no moment on V to Ni or in an f shell in our tests, it told rightly whether a magnet has a net moment or is an antiferromagnet in 4 of 7, gave moments to 7 of 18 that have no magnetic order, and made weak magnets' moments several times too large. Its competing phases and elements may have used any of our builds. Put on one zero, their energies agreed within 0.13 meV per atom in nine of ten, but about one magnetic run in fifty ended in another state."}, "notes": ["The moments are spins alone, and a site's is that within a sphere whose radius is about 0.4 of its atom's shortest bond.", "The polarisation is averaged over about 0.1 eV, and is negative since it favours the spin of the negative moments."], "structure": {"cell": {"a": 5.442, "c": 7.756}, "sites": [["Ba", "4i", 0, 0.5, 0.2553], ["As", "1a", 0, 0, 0], ["P", "1d", 0.5, 0.5, 0.5]], "relaxed_in": "r²SCAN+rVV10", "starting_structure": "a calculated one from the Alexandria database"}, "values": {"magnetic_order": "ferrimagnetic", "kind_of_order_is_decided_in_this_method": true, "net_moment_μB_per_formula_unit": 0.04, "magnetisation_T": 0.002, "site_moments_μB": {"As": 0.01}, "spin_polarisation_at_fermi_level_percent": -13}, "ground_state": {"method": "r²SCAN+rVV10", "program": "dft", "energy_above_hull_meV_per_atom": 12}, "notes_on_the_results": {"notes": ["Each spin is spread over several atoms or lies between them. The spin density's absolute value adds up to 1.17 μB per formula unit, and the moments within atomic spheres, without their signs, to 0.02. The state that counts as parallel spins has a net moment of 1.29 μB per formula unit. DFT often gives a metal weak moments that the real one lacks, so this one's may not be real.", "This is the lowest state found from 14 collinear starts. With the two compared states relaxed and with the full k-points, this state lies 53 meV per As below parallel spins. Most of the moment lies outside the spheres of the atoms that count as magnetic, so these energies aren't couplings between those atoms' spins. On the structure relaxed from parallel spins, this order lies 51 meV per As below them with the full k-points, and 52 below them with a finer mesh."]}}